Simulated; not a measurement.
{"material": "amorphous Al₂O₃", "defect": "V in place of Al", "method": "These results are calculated by density functional theory, in the hybrid HSE06 unless a key names another functional. The film is modelled by 6 periodic cells, with no surface, which were chosen from 8 for a low energy and a wide gap. First the learned potential PET-MAD-S 1.6 quenched them from the melt at about 60 K/ps, with springs to keep hot anions from pairing. r²SCAN then aged each by keeping whichever of over 100 local disturbances lowered it, and r²SCAN+rVV10 relaxed it to zero stress. Plain r²SCAN then relaxed its atoms once more. Each site is a random Al atom of a cell. The film only relaxes about the defect, and isn't melted or annealed with it, so an impurity that was there during growth may be bonded otherwise. Our plane-wave PAW DFT code relaxed each charge at fixed volume and spin, first in r²SCAN (500 eV) from distorted starts and from the neighbouring charges' structures, and then in HSE06 (450 eV) from the best of those, at the k-point (¼, ¼, ¼), with Γ too for the band edges. Spin–orbit coupling and zero-point motion are left out. Charged cells have Kumagai and Oba's correction, and vertical levels that of Gake et al., both in our own code, with the film's dielectric constants from perturbation theory in r²SCAN, at Γ in one to three of its cells.", "known_error": "In our tests, mostly on vacancies, H and main-group guests in oxides and nitrides, a site's thermodynamic level in HSE06 moved by 0.05 eV in VASP at the same structures (root mean square), by 0.2 in a cell four times as large, and by 0.2 with 60% more starts, which moved a mean of six sites by 0.1. Most hardly moved, and a few by 1 eV or more. Those starts moved HSE06's vertical levels by 0.4 eV, and formation energies in both HSE06 and r²SCAN by 0.2, apart from two sites in Si₃N₄. Where we compared them, HSE06's gaps of such cells lay from about 1.5 eV under measured ones (SiO₂ and AlN) to about 1 over (Nb₂O₅), so whether a level near an edge is in a real film's gap isn't settled.", "check_against_measurements": "In HSE06, eleven vertical levels in amorphous oxides were 0.9 eV from measured absorption, photoemission and detrapping energies (root mean square), which misses our bar of 0.6, though an absorption also has the attraction that these leave out. The error in a change was 1.2 eV, against 2.1 for predicting none. HSE06's thermodynamic levels in two silicate glasses failed against redox potentials in melts: under 80% of pairs were in order, and changes were worse than predicting none. A melt compensates each charge and these cells don't, and the errors follow the defect's charge, by about 1 eV for each unit.", "definitions": "A level is the Fermi level at which two relaxed charges are equal in energy, whatever barrier lies between them. A vertical level keeps the atoms of its first charge, and has no attraction between electron and hole. Each method's edges are its own highest filled and lowest empty levels of the same cell with nothing added. They can be tail states, and they and the film's own traps can lie on the miscoordinated atoms that a fast quench leaves. U is the level at which a charge gains an electron less that at which it loses one. It is given only at sites where every carrier is on or beside the defect, and the spin on the V changes in both steps with no bond between anions made or broken, so its mean needn't be the difference of the mean levels. A carrier counts as spread if under about half of it lies in a sphere of 15 atoms' volume. So small a cell can't hold a shallow, hydrogen-like state. A state with no unpaired electron is spin-restricted. Each method has its own state of each charge, which is the lowest that it found, except that one with a spread carrier has to be 0.7 eV lower to count, and one with a carrier trapped elsewhere 0.5 eV. Charges that weren't tried can be lower, as the film itself can trap further carriers. A bond is any contact within 0.45 Å of the covalent radii's sum that no third atom bridges at over 80°. Formation energies have the Fermi level at the method's own valence edge, and exchange atoms with bcc V and fcc Al. They leave out what the glass itself gained, where undoing the defect shows a gain. If the V held all the change, its formal valence would be the charge plus 3. An atom's spin or share is that in its Voronoi cell.", "charges_tried": ["+2", "+1", "0", "−1"], "site": "6 of 6", "place_angstrom": [5.31, 1.0, 8.33], "bonds_of_the_Al_that_was_there_in_r2scan": "O at 1.76, O at 1.77, O at 1.78, O at 1.79 Å", "the_host_cells_atoms_by_number_of_bonds_in_r2scan": {"Al": {"4": 23, "5": 18, "6": 3}, "O": {"2": 2, "3": 60, "4": 4}}, "structure_before_relaxing_made_from_the_r2scan_host": {"lattice_angstrom": [[10.379, -0.126, -0.168], [-0.122, 10.994, 0.298], [-0.164, 0.294, 10.325]], "positions_angstrom": {"Al1": [9.37, 5.5, 9.98], "Al2": [4.65, 4.14, 8.92], "Al3": [6.24, 9.67, 0.53], "Al4": [2.15, 4.43, 6.67], "Al5": [9.16, 10.41, 7.39], "Al6": [10.15, 7.38, 1.06], "Al7": [6.72, 7.25, 6.27], "Al8": [5.57, 5.66, 3.26], "Al9": [0.75, 8.6, 6.04], "Al10": [1.83, 10.7, 7.97], "Al11": [3.55, 9.36, 9.43], "Al12": [1.16, 7.33, 8.89], "Al13": [2.05, 1.73, 5.33], "Al14": [7.47, 1.43, 6.8], "Al15": [10.28, 11.08, 3.56], "Al16": [8.65, 8.2, 3.78], "Al17": [3.04, 5.98, 4.01], "Al18": [3.95, 3.55, 1.84], "Al19": [4.0, 6.62, 7.93], "Al20": [2.92, 0.42, 2.65], "Al21": [7.67, 2.97, 0.29], "Al22": [0.22, 1.63, 0.87], "Al23": [8.01, 4.48, 5.14], "Al24": [8.55, 0.62, 9.44], "Al25": [1.61, 8.7, 3.57], "Al26": [1.1, 4.72, 2.21], "Al27": [7.91, 8.29, 9.04], "Al28": [9.87, 2.8, 3.22], "Al29": [7.86, 5.78, 2.03], "Al30": [0.35, 6.05, 4.68], "Al31": [4.38, 8.55, 2.34], "Al32": [7.7, 0.39, 2.15], "Al33": [0.78, 10.07, 10.88], "Al34": [10.03, 5.36, 7.37], "Al35": [4.69, 3.72, 5.64], "Al36": [6.99, 10.04, 4.84], "Al37": [2.98, 2.4, 10.17], "Al38": [3.97, 9.02, 6.15], "Al39": [5.11, 0.81, 4.88], "Al40": [5.52, 6.89, 0.17], "Al41": [7.06, 4.31, 7.69], "Al42": [6.58, 2.65, 3.2], "Al43": [0.52, 2.28, 8.1], "O44": [4.55, 5.19, 4.71], "O45": [7.18, 8.22, 4.81], "O46": [6.41, 8.48, 9.95], "O47": [0.77, 9.97, 4.61], "O48": [6.97, 5.53, 6.29], "O49": [1.69, 1.3, 7.05], "O50": [0.57, 3.09, 1.83], "O51": [8.92, 2.34, 10.09], "O52": [8.6, 4.95, 8.4], "O53": [5.81, 9.51, 2.21], "O54": [10.44, 4.52, 3.46], "O55": [5.61, 1.06, 6.58], "O56": [8.2, 3.13, 3.87], "O57": [7.76, 3.13, 6.46], "O58": [5.17, 9.98, 5.28], "O59": [2.89, 7.78, 8.69], "O60": [2.81, 4.63, 2.67], "O61": [3.76, 3.77, 0.11], "O62": [8.71, 7.18, 10.12], "O63": [7.9, 10.87, 6.22], "O64": [0.64, 3.85, 7.33], "O65": [8.39, 4.48, 0.94], "O66": [7.63, 10.67, 0.83], "O67": [3.2, 5.08, 7.87], "O68": [5.5, 3.97, 2.48], "O69": [1.29, 2.3, 9.73], "O70": [0.74, 8.18, -0.24], "O71": [4.92, 7.58, 6.72], "O72": [1.93, 5.6, 5.42], "O73": [5.42, 2.56, 4.56], "O74": [4.33, 7.06, 3.25], "O75": [9.32, 1.2, 2.35], "O76": [6.41, 3.8, 9.38], "O77": [3.05, 9.62, 2.83], "O78": [6.94, 1.99, 1.59], "O79": [3.31, 0.85, 4.36], "O80": [7.06, 1.18, 8.53], "O81": [4.19, 8.06, 0.6], "O82": [9.46, 1.14, 7.66], "O83": [2.98, 3.16, 5.77], "O84": [8.5, 10.0, 3.59], "O85": [2.47, 8.45, 5.41], "O86": [6.21, 6.28, 1.62], "O87": [0.34, 5.85, 1.19], "O88": [2.14, 10.47, 9.74], "O89": [10.05, 7.63, 4.68], "O90": [1.61, 6.89, 3.4], "O91": [10.93, 8.78, 1.91], "O92": [3.58, 1.74, 1.61], "O93": [5.32, 3.91, 7.24], "O94": [10.02, 11.2, 10.48], "O95": [4.12, 2.17, 8.88], "O96": [3.39, 10.0, 7.56], "O97": [0.5, 5.73, 9.14], "O98": [4.87, 10.58, 9.69], "O99": [1.16, 11.48, 2.37], "O100": [6.63, 0.63, 3.67], "O101": [5.1, 6.08, 9.18], "O102": [7.79, 7.94, 7.4], "O103": [0.53, 7.24, 7.24], "O104": [0.4, 9.88, 7.29], "O105": [7.31, 5.49, 3.72], "O106": [0.53, 1.77, 4.43], "O107": [8.49, 9.93, 8.92], "O108": [8.81, 7.24, 2.33], "O109": [9.52, 5.26, 5.68], "V110": [5.31, 1.0, 8.33]}}, "gap_in_hse06_ev": 5.28, "gap_in_r2scan_ev": 4.16, "levels": [{"charges": "+2/+1", "above_valence_edge_in_hse06_ev": 1.26, "below_conduction_edge_in_hse06_ev": 4.02, "above_valence_edge_in_r2scan_ev": 0.84}, {"charges": "+1/0", "above_valence_edge_in_hse06_ev": 2.44, "below_conduction_edge_in_hse06_ev": 2.84, "above_valence_edge_in_r2scan_ev": 1.92}, {"charges": "0/−1", "above_valence_edge_in_hse06_ev": 4.83, "below_conduction_edge_in_hse06_ev": 0.44, "above_valence_edge_in_r2scan_ev": 4.06}], "vertical_levels": [{"from_charge": "+2", "to_charge": "+1", "above_valence_edge_in_hse06_ev": 2.8, "below_conduction_edge_in_hse06_ev": 2.47}, {"from_charge": "+1", "to_charge": "+2", "above_valence_edge_in_hse06_ev": -0.11, "below_conduction_edge_in_hse06_ev": 5.39, "notes_on_hse06": ["Here it lies within the valence band."]}, {"from_charge": "+1", "to_charge": "0", "above_valence_edge_in_hse06_ev": 4.4, "below_conduction_edge_in_hse06_ev": 0.88}, {"from_charge": "0", "to_charge": "+1", "above_valence_edge_in_hse06_ev": 0.85, "below_conduction_edge_in_hse06_ev": 4.43}, {"from_charge": "0", "to_charge": "−1", "above_valence_edge_in_hse06_ev": 6.13, "below_conduction_edge_in_hse06_ev": -0.85, "notes_on_hse06": ["Here it lies within the conduction band."]}, {"from_charge": "−1", "to_charge": "0", "above_valence_edge_in_hse06_ev": 3.16, "below_conduction_edge_in_hse06_ev": 2.12}], "u_by_charge_in_hse06_ev": {"+1": 1.18, "0": 2.39}, "states_in_hse06": [{"charge": "+2", "unpaired_electrons": 0, "lowest_of_the_charges_tried_at_fermi_levels": "below 1.26 eV", "formation_energy_in_r2scan_ev": -0.56, "correction_included_in_hse06_ev": 1.17, "bonds_of_the_added_V": "O at 1.62, O at 1.71, O at 1.72, O at 1.78 Å", "unpaired_electrons_tried_in_either_method": [0], "starts": {"HSE06": 1, "r²SCAN": 8}, "largest_force_ev_per_angstrom": 0.036, "relaxed_positions_of_atoms_that_moved_over_0.15_angstrom": {"Al5": [8.82, 9.8, 7.25], "Al10": [1.65, 10.62, 7.95], "Al14": [8.06, 1.52, 6.75], "O55": [4.86, 0.89, 6.69], "O66": [7.51, 10.77, 0.71], "O73": [5.53, 2.49, 4.75], "O80": [6.97, 1.23, 8.22], "O96": [3.17, 9.83, 7.54], "O98": [4.89, 10.54, 9.5], "O102": [7.9, 8.17, 7.35], "O104": [0.22, 9.8, 7.23]}}, {"charge": "+1", "unpaired_electrons": 1, "carriers": "on or beside the defect", "lowest_of_the_charges_tried_at_fermi_levels": "above 1.26 eV and below 2.44 eV", "formation_energy_in_r2scan_ev": 0.28, "correction_included_in_hse06_ev": 0.32, "bonds_of_the_added_V": "O at 1.64, O at 1.81, O at 1.84, O at 1.99, O at 2.41 Å", "atoms_with_most_spin": [{"atom": "V110", "spin": 0.97}], "unpaired_electrons_tried_in_either_method": [1], "starts": {"HSE06": 1, "r²SCAN": 9}, "largest_force_ev_per_angstrom": 0.014, "relaxed_positions_of_atoms_that_moved_over_0.15_angstrom": {"Al3": [6.16, 9.75, 0.42], "Al5": [8.86, 9.75, 7.25], "Al10": [1.67, 10.62, 7.9], "Al14": [8.09, 1.47, 6.79], "Al37": [2.9, 2.54, 10.27], "O55": [4.95, 0.9, 6.58], "O66": [7.54, 10.75, 0.7], "O67": [3.38, 5.05, 7.76], "O80": [7.11, 1.18, 8.25], "O93": [5.4, 3.57, 7.28], "O95": [4.02, 2.31, 8.99], "O96": [3.2, 9.84, 7.49], "O98": [4.84, 10.69, 9.54], "O102": [7.93, 8.12, 7.36], "O104": [0.26, 9.78, 7.2], "V110": [5.28, 1.32, 8.14]}}, {"charge": "0", "unpaired_electrons": 2, "carriers": "on or beside the defect", "lowest_of_the_charges_tried_at_fermi_levels": "above 2.44 eV and below 4.83 eV", "formation_energy_in_r2scan_ev": 2.2, "bonds_of_the_added_V": "O at 1.87, O at 1.88, O at 1.89, O at 1.91 Å", "atoms_with_most_spin": [{"atom": "V110", "spin": 1.84}], "unpaired_electrons_tried_in_either_method": [0, 2], "starts": {"HSE06": 1, "r²SCAN": 13}, "largest_force_ev_per_angstrom": 0.027, "relaxed_positions_of_atoms_that_moved_over_0.15_angstrom": {"O55": [5.71, 1.08, 6.46], "O95": [3.99, 2.28, 8.87]}}, {"charge": "−1", "unpaired_electrons": 3, "carriers": "on or beside the defect", "lowest_of_the_charges_tried_at_fermi_levels": "above 4.83 eV", "formation_energy_in_r2scan_ev": 6.26, "correction_included_in_hse06_ev": 0.17, "bonds_of_the_added_V": "O at 2.02, O at 2.02, O at 2.05, O at 2.05, O at 2.38 Å", "atoms_with_most_spin": [{"atom": "V110", "spin": 2.69}], "other_minima": [{"uncorrected_energy_over_this_in_hse06_ev": 0.1, "unpaired_electrons": 3}], "unpaired_electrons_tried_in_either_method": [1, 3], "starts": {"HSE06": 2, "r²SCAN": 11}, "largest_force_ev_per_angstrom": 0.029, "relaxed_positions_of_atoms_that_moved_over_0.15_angstrom": {"Al11": [3.47, 9.34, 9.61], "Al39": [5.14, 0.81, 4.7], "Al42": [6.59, 2.83, 3.09], "O55": [5.68, 1.3, 6.28], "O68": [5.52, 4.1, 2.33], "O73": [5.29, 2.58, 4.25], "O80": [7.08, 1.05, 8.4], "O81": [4.09, 7.93, 0.68], "O95": [3.91, 2.28, 8.78], "O98": [4.62, 10.58, 10.09], "V110": [5.1, 0.74, 8.14]}}]}